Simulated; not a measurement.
{"formula": "YAg2CuF8", "space_group": "P-1", "property": "magnetic ground state among collinear orders", "method": {"name": "r²SCAN+U (U = 3 eV on Cu)", "program": "dft", "known_error": "It can choose the wrong order, or give one to a crystal that really has none, and on three antiferromagnets of divalent Cu in our tests, r²SCAN with a U made the strongest coupling 1.3 to 1.9 times the measured one. Its competing phases and elements may have used one too. Put on one zero, their energies agreed within 0.13 meV per atom in nine of ten, but about one magnetic run in fifty ended in another state."}, "notes": ["The moments are spins alone, and a site's is that within a sphere whose radius is about 0.4 of its atom's shortest bond.", "A label such as F1 counts that element's sites, in the structure's order.", "The polarisation is averaged over about 0.1 eV."], "caution": "Some of these results are doubtful; see the notes after them.", "values": {"magnetic_order": "ferrimagnetic", "kind_of_order_is_decided_in_this_method": true, "net_moment_μB_per_formula_unit": 0.0, "site_moments_μB": {"Ag": -0.32, "Cu": 0.77, "F1": 0.05, "F2": -0.04, "F4": -0.04}, "spin_polarisation_at_fermi_level_percent": 100, "whole_band_gap_of_the_insulating_spin_eV": 2.26, "list_of_orders": [{"order": "the ground state's order (spins opposed in all of the Ag–Cu pairs at 3.64 Å, all at 3.76 Å and none of the Ag–Ag pairs at 4.23 Å)", "energy_meV_per_magnetic_atom": -10.6}, {"order": "spins opposed in half of the Ag–Cu pairs at 3.64 Å, all at 3.76 Å and all of the Ag–Ag pairs at 4.23 Å", "energy_meV_per_magnetic_atom": -3.1}, {"order": "spins opposed in all of the Ag–Cu pairs at 3.64 Å, all at 3.76 Å and all of the Ag–Ag pairs at 4.23 Å", "energy_meV_per_magnetic_atom": -0.9}, {"order": "parallel spins", "energy_meV_per_magnetic_atom": 0}]}, "structure": {"cell": {"a": 3.885, "b": 5.322, "c": 7.866, "alpha": 88.05, "beta": 89.47, "gamma": 87.21}, "sites": [["Ag", "2i", 0.4733, 0.479, 0.269], ["Y", "1a", 0, 0, 0], ["Cu", "1b", 0, 0, 0.5], ["F", "2i", 0.0219, 0.1314, 0.2762], ["F", "2i", 0.0219, 0.3364, 0.8279], ["F", "2i", 0.3861, 0.759, 0.4714], ["F", "2i", 0.4997, 0.7849, 0.9458]], "relaxed_in": "r²SCAN+U (U = 3 eV on Cu)", "starting_structure": "a calculated one from the Alexandria database"}, "ground_state": {"method": "r²SCAN+U", "program": "dft", "energy_above_hull_meV_per_atom": 61}, "notes_on_the_results": {"notes": ["By their coarse meshes of k-points, the list's energies can be several meV off.", "This is the lowest state found from 20 collinear starts. The list's distances and energies, per Cu, are from rougher runs with fewer k-points, on the structure relaxed from parallel spins. With the full k-points, and relaxed only where that promised a gain, this state lies 10.5 meV per Cu below parallel spins. Relaxing this order promised next to no gain, so its structure is the one to which the parallel start relaxed. The list leaves out further states, from +1.7 up.", "The electrons with a U may settle in several states, and this is the lowest that a search found in this cell.", "The ground state's Fermi level lies about 0.2 eV below a gap of about 1.5 eV, with 1 hole between them for every 12 atoms. It is a half-metal, with its gap in the spin of the negative moments.", "The crystal comes out as a metal with its U, which suits insulators: a U favours moments, and an order of charges or orbitals that would open a gap can be missed."]}}